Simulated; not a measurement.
{"material": "amorphous Sn₃₈Ga₂₆In₂₀Zn₁₆ oxide", "nominal_atomic_percent": {"Ga": 9.96, "In": 7.66, "O": 61.69, "Sn": 14.56, "Zn": 6.13}, "how_its_cells_were_made": "The learned potential PET-MAD-S 1.6 cooled 6 melts of about 102 atoms (starting temperature 3400 to 3800 K) at 74 to 83 K/ps, with its pressure corrected to DFT's, to 45% of their starting temperature, and then to 300 K in a few ps. VASP, in r²SCAN+rVV10 without spin, then relaxed each glass's atoms and volume at 0 K. Springs kept the hot anions from pairing. So fast a quench leaves more disorder than a real glass has, and the composition may really crystallise or unmix.", "cells": 6, "density": {"method": "The volume that VASP's r²SCAN+rVV10 gave after the learned potential's quench.", "known_error": "It was 4% from the measured density (root mean square) in 45 oxide glasses and dense films.", "g_per_cm3": 6.3}, "thermal_conductivity": {"method": "Calculated by the harmonic theory of Allen and Feldman, in r²SCAN+rVV10 without spin, by our plane-wave PAW DFT code. That relaxed each cell's atoms again at its volume, to 0.003 eV/Å, and found its force constants by perturbation theory, at 500 eV and Γ. They were interpolated to 4×4×4 wavevectors, with the long-ranged forces of the Born charges. A mode's diffusivity sums its couplings to the others by the heat flux, and we gave that sum's delta function a Gaussian's standard deviation of 1 to 1.1 meV, which is four spacings of the lower half of the modes. The modes have Bose–Einstein statistics, and the structure is frozen at every temperature. Anharmonicity, the long free paths of sound waves, any electrons' heat and a film's interfaces are left out.", "known_error": "It usually reads low, and it failed its check on films. For about 55 bulk oxide glasses at room temperature, it gave a median 0.8 of the measured value, and 0.65 to 1.1 for eight in ten. About a quarter of those were measured as diffusivities, which we multiplied by our own heat capacities. For 19 oxide and nitride films the median was 0.8 too, but that range was 0.5 to 1.6, and it predicted the changes between one laboratory's films no better than assuming none. In–Zn and In–Ga–Zn oxides read 0.45 to 0.75, and no oxide of Hf or Zr could be checked. Other temperatures are nearly unchecked, and the cold values can be much lower still, as Si₃N₄'s was at 100 K.", "numerical_tests": "In tests on three to fourteen oxide cells each, other k-points, a higher cutoff or HSE06 moved the value at 300 K by under 2%. Twice the atoms moved Al₂O₃'s by 2%, and SiO₂'s by −1 ± 8%. VASP's force constants, with our own sum, agreed within 3% in two cells.", "cautions": ["Some of these results are doubtful; see the notes after them."], "at_300_k_w_per_m_k": 0.818, "its_standard_error_over_the_cells": 0.007, "by_cell_at_300_k_w_per_m_k": {"1": 0.803, "2": 0.812, "3": 0.809, "4": 0.85, "5": 0.812, "6": 0.823}, "thermal_diffusivity_at_300_k_mm2_per_s": 0.319, "by_temperature_w_per_m_k": {"100 K": 0.445, "150 K": 0.594, "200 K": 0.697, "250 K": 0.768, "300 K": 0.818, "400 K": 0.879, "500 K": 0.912, "600 K": 0.932}, "notes_on_the_results": {"cautions": ["In cell 1, the Bragg reflections are near or over our limit for a glass, so there may be some crystalline order.", "In cell 6, some interpolated modes away from Γ are imaginary, and are left out."]}}, "minimum_thermal_conductivity": {"method": "Cahill and Pohl's formula, for comparison, with the speeds of sound from Voigt's averages of VASP's r²SCAN+rVV10 elastic constants. For those a learned potential proposed how the ions follow a strain.", "known_error": "For about 75 oxides and nitrides, the value at 300 K was a median 1.0 times the measured one, and 0.7 to 1.6 for eight in ten. Such cells' Young's moduli average about a fifth under the measured ones, so the speeds are probably a tenth low.", "longitudinal_and_transverse_speeds_km_per_s": [5.18, 2.7], "at_300_k_w_per_m_k": 0.98, "at_high_temperature_w_per_m_k": 1.1}, "thermodynamics": {"method": "Our harmonic sums over the same r²SCAN+rVV10 modes of our DFT code, at constant volume.", "known_error": "They weren't checked against measurements. They leave out anharmonicity, expansion, the glass transition and the configurational entropy.", "heat_capacity_j_per_g_k": {"100 K": 0.174, "150 K": 0.258, "200 K": 0.323, "250 K": 0.371, "300 K": 0.407, "400 K": 0.452, "500 K": 0.477, "600 K": 0.492}, "vibrational_entropy_at_300_k_j_per_k_and_mole_of_atoms": 20.5, "zero_point_energy_mev_per_atom": 66.2}, "vibrations": {"method": "Our sums over the same harmonic r²SCAN+rVV10 modes and Allen–Feldman diffusivities of our DFT code, with the cells pooled. A participation ratio is 1 where all atoms share a mode's energy equally.", "known_error": "They weren't checked against measurements. In four cells of various glasses, VASP's wavenumbers agreed within about 5 cm⁻¹ (root mean square). So small a cell describes the lowest band poorly, and overstates a localised mode's participation ratio.", "columns": ["per cent of the modes", "their mean diffusivity in mm²/s", "per cent of the conductivity at 300 K", "their mean participation ratio at Γ", "per cent of the infrared intensity at Γ, by the Born charges of every cell"], "by_wavenumber_per_cm": {"0 to 50": [1.6, 0.89, 5.8, 0.14, 0.3], "50 to 100": [7.8, 0.487, 15.4, 0.26, 1.2], "100 to 150": [10.9, 0.419, 18.1, 0.32, 2.2], "150 to 200": [9.8, 0.385, 14.5, 0.38, 3.5], "200 to 250": [9.0, 0.318, 10.6, 0.4, 6.4], "250 to 300": [8.1, 0.254, 7.3, 0.38, 7.5], "300 to 350": [6.6, 0.218, 4.9, 0.34, 9.5], "350 to 400": [5.9, 0.213, 3.9, 0.28, 9.9], "400 to 450": [6.0, 0.233, 4.1, 0.26, 14.7], "450 to 500": [6.0, 0.252, 4.1, 0.26, 11.3], "500 to 550": [6.2, 0.254, 3.9, 0.26, 10.4], "550 to 600": [5.5, 0.229, 2.9, 0.24, 7.1], "600 to 650": [5.5, 0.209, 2.3, 0.21, 6.8], "650 to 700": [4.5, 0.167, 1.4, 0.17, 4.4], "700 to 750": [3.6, 0.113, 0.7, 0.11, 2.6], "750 to 800": [2.8, 0.042, 0.2, 0.04, 1.8], "800 to 850": [0.4, 0.023, 0.0, 0.02, 0.4]}}, "dielectric_response": {"method": "Perturbation theory in r²SCAN+rVV10 by our DFT code, on a shifted 2×2×2 mesh, with the ions' part from the harmonic modes at Γ. One soft mode can dominate that part in a cell, so these are medians over every cell.", "known_error": "These weren't themselves checked against measurements. In 356 oxide cells both constants were a median 2% above those of a method in VASP, whose static constant erred by about 25% against measured oxides. That one was 1.6 to 1.8 times too high for five of nine films with much La or Zr, and only 0.4 to 0.6 of the four highest measured constants, those of Nb₂O₅, SrTa₂O₆, LaLuO₃ and a bismuth borate.", "electronic_dielectric_constant": 4.19, "static_dielectric_constant": 16.0, "mean_born_charges_e": {"Ga": 3.02, "In": 3.32, "O": -2.08, "Sn": 4.04, "Zn": 2.24}}, "run_times": ["r²SCAN+rVV10 relaxation, perturbation theory with a field and Allen–Feldman sums in our DFT code, 6 runs (99 to 104 atoms): 534 to 666 s each on 16 vCPUs (AMD EPYC)."]}